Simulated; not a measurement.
{"formula": "In2GeTe4", "space_group": "I-42m", "property": "plasma frequency and Fermi velocity", "method": {"name": "r²SCAN+rVV10", "program": "The DFT code and BoltzTraP2 26.3.1", "known_error": "In our tests on 28 metals, its plasma frequencies missed the measured ones by 13% in the median and were mostly too high, most of all in the magnets Fe and FeSn, at 1.7 and 2.6 times the measured."}, "notes": ["BoltzTraP2 interpolated the bands from 528 irreducible k-points. The sums over the Fermi surface are at 300 K, without spin–orbit coupling. The plasma frequency is Drude's, unscreened. All electrons are taken to have one mean free path λ, which isn't calculated. Correlations that make electrons heavier are left out."], "caution": "Some of these results are doubtful; see the notes after them.", "values": {"plasma_frequency_eV": 0.27, "rms_fermi_velocity_1e5_m_per_s": 2.33, "resistivity_times_mean_free_path_1e-16_ohm_m2": null, "lowest_plasma_frequency_eV": 0.24, "highest_plasma_frequency_eV": 0.29, "resistivity_times_mean_free_path_along_best_axis_1e-16_ohm_m2": null, "resistivity_times_mean_free_path_along_worst_axis_1e-16_ohm_m2": null}, "structure": {"cell": {"a": 6.245, "c": 12.823}, "sites": [["In", "4d", 0, 0.5, 0.25], ["Ge", "2a", 0, 0, 0], ["Te", "8i", 0.2165, 0.2165, 0.3846]], "relaxed_in": "r²SCAN+rVV10", "starting_structure": "a calculated one from the Alexandria database"}, "ground_state": {"method": "r²SCAN+rVV10", "program": "dft", "energy_above_hull_meV_per_atom": 114, "magnetic_order": "none"}, "notes_on_the_results": {"notes": ["The plasma frequency is 0.29 eV in the ab plane and 0.24 along c, with a root mean square of 0.27. On their own k-mesh, these sums have 0.019 states per eV and atom at the Fermi level.", "The resistivity times λ is 1600 × 10⁻¹⁶ Ω m² in the ab plane and 2000 along c, with a harmonic mean of 1700. A product of over 999 isn't given as a value, since it is only rough, and the k-mesh's noise can make it far too low.", "In this method it has few carriers, whose number rests on a slight overlap of the bands, so these figures are only rough.", "The remaining notes are on the crystal's structure and ground state.", "The ground state's bands, in r²SCAN+rVV10, touch or overlap only slightly, and that functional can close a real gap."]}, "run_times": {"this_property": ["r²SCAN+rVV10 single point with band energies (7 atoms, 200 k-points, bands at 38 k-points): 22 s on 4 vCPUs (AMD EPYC).", "r²SCAN+rVV10 single point with band energies, 6 runs (7 atoms, 200 k-points): from 9 s (bands at 89 k-points) to 34 s (bands at 528 k-points) on 16 vCPUs (AMD EPYC), summing to 2.1 min.", "BoltzTraP2, band interpolation and Boltzmann transport, 4 runs (7 atoms, 2 bands): from 2 s (38 irreducible k-points) to 3 s (528 irreducible k-points) on 4 vCPUs (Intel Xeon), summing to 9 s.", "Together these used 36 vCPU-minutes."]}}